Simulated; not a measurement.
{"formula": "SrMgGe", "space_group": "Pnma", "property": "point defect", "of": {"defect": "Ge vacancy"}, "method": {"name": "DD-RSH-CAM supercell at one k-point, with the atoms held where r²SCAN left them after a search in PBEsol, and corrected for its size", "program": "VASP 6.6.1, with our DFT code for the band gap and the permittivities, our DFT code for the step to the valence-band top, and pydefect 0.10.1 for the correction", "known_error": "Seven anion vacancies' levels were 0.2 eV from measured ones on average. Any check of this hybrid's levels against measurement, here or in the notes, used r²SCAN's step from the supercell's highest filled level to the valence-band top. None was repeated with the hybrid's own step, which is used here. That step is calculated in our DFT code, and is taken to be the same in VASP."}, "notes": ["Those differ slightly, which adds to the error of any difference between the runs, and can by itself fail a check.", "Charges from +4 to −2 were calculated, in a supercell of 48 atoms whose images lie 11.6 Å apart. There, at one mean-value k-point, away from Γ, VASP relaxed 14 defect structures with PBEsol, and then, with r²SCAN, the best at each charge that the defect held. A relaxation stops, often at its first step in the second functional, once it is predicted to gain under 4 meV more in the first or 8 meV in the second, and that gain is counted. One that runs out of steps may have up to 50 meV left. The size correction (after Kumagai and Oba) uses a static permittivity of 23 to 31 by axis, from our DFT code's perturbation theory with r²SCAN. That functional gives this crystal a direct gap of only 0.32 eV, so the permittivity is a rough one, from a coarse k-mesh that avoids the points of high symmetry.", "The remaining notes are on the crystal's structure and ground state.", "A real form can lie above another if it is made at high pressure or temperature. DFT can also misrank two forms, as r²SCAN puts rutile above anatase, and hcp Co above bcc."], "caution": "Some of these results are doubtful; see the notes after them.", "structure": {"cell": {"a": 7.842, "b": 4.605, "c": 8.567}, "sites": [["Sr", "4c", 0.0151, 0.25, 0.1834], ["Mg", "4c", 0.1413, 0.25, 0.5629], ["Ge", "4c", 0.2803, 0.25, 0.8914]], "relaxed_in": "r²SCAN", "starting_structure": "a calculated one from the Materials Project"}, "values": {"host_band_gap_eV": 0.3, "stable_charges": [2, 1, 0], "further_charges_may_be_stable": true, "transition_levels": [{"charges": "+2/+1", "above_valence_band_eV": 0.07, "below_conduction_band_eV": 0.23}, {"charges": "+1/0", "above_valence_band_eV": null, "below_conduction_band_eV": null}]}, "ground_state": {"method": "r²SCAN", "program": "our DFT code", "energy_above_hull_meV_per_atom": 11, "magnetic_order": "none"}, "notes_on_the_results": {"notes": ["VASP then ran DD-RSH-CAM on four of the defect's structures and on the perfect cell, with the atoms held. Those are the states that were stable in r²SCAN or might become so, and the hybrid hasn't tested any other charge. The valence-band top is the perfect cell's highest level, moved by DD-RSH-CAM's own step from its k-point to the true top, and the gap of 0.3 eV is DD-RSH-CAM's by our DFT code. The step from the perfect cell's highest filled level to the valence-band top is 0.35 eV, by two DD-RSH-CAM runs in our DFT code on r²SCAN's structures: the perfect supercell at its one k-point, and the crystal's own cell on a k-mesh. Having only one k-point shifts that level, usually downwards through the exact exchange, and counting the step from it cancels that error. DD-RSH-CAM's share of exact exchange falls from 100% at short range to 6% at long range, which is the inverse of the crystal's electronic permittivity, and is half way between at 0.4 Å.", "As the Fermi level rises through the gap, the defect's charge goes from +2 to +1, then 0. (+2/+1) lies 0.07 eV above the valence-band top and 0.23 eV below the conduction-band bottom. (+1/0) isn't settled: at a charge of 0, a further electron may well be held like the one before it, but this method can't show by how much. It isn't known whether the defect can turn negative.", "Counting from the valence-band top, the study from r²SCAN's energies, in HSE06's gap of 0.4 eV, has (+2/+1) at 0.10 eV; (+1/0) at 0.34 eV. That puts (+2/+1) 0.29 eV and (+1/0) 0.06 eV below HSE06's conduction-band bottom.", "At a charge of +2, its 4 nearest Mg (at first 2.80 to 3.02 Å away) move about 0.1 Å outwards, and its 5 nearest Sr (at first 3.25 to 3.33 Å away) move about 0.05 Å outwards. At a charge of +1, with one unpaired electron and 31% of the atoms' spin on two Mg and two Sr, its 4 nearest Mg (at first 2.80 to 3.02 Å away) move about 0.1 Å outwards, and its 5 nearest Sr (at first 3.25 to 3.33 Å away) move by under 0.05 Å on average.", "That near the valence-band top, and at so high a charge, (+2/+1) may not lie in the gap at all, given the error of the correction for the cell's size.", "These further numbers aren't settled. By DD-RSH-CAM's own states, at +2, +1, 0 and −1, (+1/0) lies 0.01 eV inside the conduction band. The energy of so spread an electron depends on the cell. At its one k-point, the perfect crystal's lowest empty level lies 0.30 eV above the conduction-band bottom, and the electron gains up to 0.11 eV by exchange with itself.", "In r²SCAN another spin lay about as low at a charge of 0. The hybrid wasn't run with that spin, so such a charge may be more stable than it seems here.", "The remaining notes are on the crystal's structure and ground state.", "The crystal lies 11 meV per atom above another structure of this formula, one built by analogy with a form of BaMgGe, in space group P4/nmm.", "In r²SCAN, a gap as narrow as this crystal's is often half the real one, or less."]}, "run_times": {"this_property": ["Our DFT code, r²SCAN DFPT permittivity and Born charges with their ground state (12 atoms, 128 k-points, 686-point k-mesh for the density and further k-points of its own for the field's response): 86 s on 16 vCPUs (AMD EPYC).", "Our DFT code, RPA@r²SCAN dielectric matrix at one q-point with its ground state (12 atoms, 2 k-points, 1,290 empty bands, 150 eV screening cutoff): 31 s on 16 vCPUs (AMD EPYC).", "Our DFT code, DD-RSH-CAM single point (12 atoms, 54 k-points): 98 s on 16 vCPUs (AMD EPYC).", "Our DFT code, DD-RSH-CAM's screened stand-in single point with band energies (12 atoms, 54 k-points, bands at 4 k-points): 2.4 min on 16 vCPUs (AMD EPYC).", "Our DFT code, r²SCAN single point (12 atoms, 45 k-points): 9 s on 4 vCPUs (AMD EPYC).", "Our DFT code, HSE06 single point with band energies (12 atoms, 54 k-points, bands at 4 k-points): 85 s on 16 vCPUs (AMD EPYC).", "Our DFT code, r²SCAN single point with band energies (12 atoms, 72 k-points, bands at 4 k-points): 10 s on 4 vCPUs (AMD EPYC).", "Our DFT code, r²SCAN DFPT permittivity and Born charges with their ground state (12 atoms, 45 k-points): 1.7 min on 16 vCPUs (AMD EPYC).", "Our DFT code, r²SCAN DFPT Γ-point phonons with their ground state (12 atoms, 45 k-points): 11 min on 16 vCPUs (AMD EPYC).", "pydefect, finite-size charge corrections, 18 runs: 2 to 4 s each on 4 vCPUs (Intel Xeon), summing to 44 s.", "Our DFT code, DD-RSH-CAM single point of the perfect supercell for the step to the valence-band top (48 atoms, 1 k-point): 17 s on 16 vCPUs (Intel Xeon).", "Our DFT code, DD-RSH-CAM single point with band edges for the step to the valence-band top (12 atoms, 72 k-points): 19 s on 16 vCPUs (Intel Xeon).", "Its runs, timed or not, include those on the perfect crystal, and the semilocal search for the defect's structures."]}}